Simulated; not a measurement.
{"formula": "Gd2Hf2O7", "space_group": "C2/m", "property": "relaxed structure and formation energy", "method": {"name": "r²SCAN", "program": "dft", "known_error": "On oxides and halides in our tests, it missed measured formation enthalpies by 0.07 eV per atom and volumes by 1% on average. Its competing phases and elements may have used any of our builds. Put on one zero, their energies agreed within 0.13 meV per atom in nine of ten, but about one magnetic run in fifty ended in another state."}, "notes": ["A learned potential took the relaxation's first steps, and DFT finished it. No distortion of lower symmetry was looked for, except any that an order of spins or orbitals brings, so the crystal may be unstable against one.", "The values with spin–orbit coupling rest on a further run, with no atom moved and the spins started along c. All the others leave it out.", "The hull is built from a list of measured and predicted phases of these elements, in the same method. Most of those were relaxed by a learned potential and then loosely by DFT, which in a few left the potential's cell as it was.", "In our tests the cohesive energies of 22 transition metals missed by 0.4 eV per atom on average, and a compound carries its elements' errors in proportion.", "A label such as O1 counts that element's sites, in the structure's order.", "The formation energy is relative to ferromagnetic hcp Gd, hcp Hf and O₂ molecules.", "The gap in r²SCAN is typically 20 to 30% too narrow, by our tests.", "r²SCAN can choose the wrong magnetic order, or give one to a crystal that really has none."], "values": {"formation_energy_eV_per_atom": -3.682, "energy_above_hull_meV_per_atom": 117, "cohesive_energy_eV_per_atom": 7.38, "band_gap_eV": 4.6, "gap_is_direct": false, "least_direct_gap_eV": 4.82, "density_g_per_cm3": 7.12, "volume_Å3_per_atom": 16.62, "magnetic_order": "antiferromagnetic", "kind_of_order_is_decided_in_this_method": true, "net_moment_μB_per_formula_unit": 0.0, "formation_energy_with_spin_orbit_eV_per_atom": -3.681, "band_gap_with_spin_orbit_eV": 4.59, "dimensions_of_bonding": 3, "is_polar": false, "nearest_neighbours_Å": {"Hf–O": 1.95, "Gd–O": 2.23}, "neighbours": {"Gd": "6 O (2 at 2.23, 2 at 2.35 and 2 at 2.38 Å)", "Hf": "5 O (4 at 1.95 to 2.03 and 1 at 2.33 Å) [HfO₅ trigonal bipyramid]", "O1": "2 Hf at 1.95 Å (180° apart)", "O2": "2 Hf at 2.03 and 2.33 Å and 2 Gd at 2.38 Å", "O3": "1 Hf at 1.96 Å and 2 Gd at 2.23 and 2.35 Å"}, "shortest_distances_of_other_pairs_Å": {"Hf–Hf": 3.38, "Gd–Hf": 3.54, "Gd–Gd": 3.65}, "lowest_mixture_of_other_formulas": [{"formula": "Gd4Hf3O12", "space_group": "P-1", "share_of_atoms": 0.864, "formation_energy_eV_per_atom": -3.797, "structure_is_by_analogy": true}, {"formula": "HfO2", "space_group": "P2_1/c", "share_of_atoms": 0.136, "formation_energy_eV_per_atom": -3.802, "structure_is_from": "the Materials Project"}], "energy_above_that_mixture_meV_per_atom": 115}, "structure": {"cell": {"a": 6.945, "b": 9.613, "c": 5.563, "beta": 100.14}, "sites": [["Gd", "4g", 0, 0.3085, 0], ["Hf", "4i", 0.2558, 0, 0.3999], ["O", "2c", 0, 0, 0.5], ["O", "4i", 0.4417, 0, 0.7254], ["O", "8j", 0.2316, 0.1703, 0.202]], "relaxed_in": "r²SCAN", "before_relaxation": {"source": "a calculated one from the Alexandria database", "space_group": "C2/m", "cell": {"a": 6.947, "b": 9.734, "c": 5.605, "beta": 100.38}, "sites": [["Gd", "4g", 0, 0.3097, 0], ["Hf", "4i", 0.2552, 0, 0.3971], ["O", "2c", 0, 0, 0.5], ["O", "4i", 0.4412, 0, 0.7237], ["O", "8j", 0.2298, 0.1691, 0.1995]]}}, "notes_on_the_results": {"notes": ["Through its 6 O, Gd shares edges with 3 Gd and 2 Hf, and corners with 4 Hf. Through its 5 O, Hf shares edges with 2 Gd and 1 Hf, and corners with 4 Gd and 1 Hf (Hf–O–Hf 180°).", "The crystal lies 117 meV per atom above another structure of this formula, one from the Materials Project in space group Fd-3m. That structure has a formation energy of −3.799 eV per atom and 13.3 Å³ per atom, and is listed with 22 atoms in its primitive cell. On its own mesh of k-points, that structure's gap is 4.0 eV in r²SCAN (a full calculation may find another magnetic order, and a gap that differs by about 1 eV).", "The band gap is indirect, from the zone-boundary point k = (0, 1, 0.5) to Γ. The least direct gap lies at Γ. Here k is in the reciprocal axes of the conventional cell."]}, "run_times": {"relaxation_and_ground_state": ["The learned potential PET-OMat, first guess at the structure, which DFT may not use (11 atoms): 12 s on 4 vCPUs (AMD EPYC).", "r²SCAN single point, 9 runs (spin-polarised): from 14 s (11 atoms, 48 k-points) to 28 s (22 atoms, 30 k-points, light settings) on 4 vCPUs (AMD EPYC), summing to 3.1 min.", "r²SCAN single point, 8 runs (spin-polarised): from 10 s (22 atoms, 32 k-points, light settings) to 21 s (11 atoms, 240 k-points) on 16 vCPUs (AMD EPYC), summing to 1.8 min.", "r²SCAN relaxation (11 atoms, 48 k-points, spin-polarised, 7 steps): 17 s on 16 vCPUs (AMD EPYC).", "r²SCAN single point with band energies, 2 runs (11 atoms, 240 k-points, spin-polarised): 23 s (bands at 10 k-points) and 29 s (bands at 104 k-points) on 16 vCPUs (AMD EPYC).", "r²SCAN single point with band energies (11 atoms, 36 k-points, bands at 12 k-points, spin-polarised): 24 s on 4 vCPUs (AMD EPYC).", "r²SCAN+SOC single point with band energies (11 atoms, 36 k-points, bands at 12 k-points): 72 s on 16 vCPUs (AMD EPYC).", "Together these used 80 vCPU-minutes."]}}